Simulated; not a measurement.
{"material": "amorphous Si₀.₇In₀.₃O₁.₈₅ on 4H-SiC", "family": "amorphous insulators on GaN and silicon carbide", "design": {"channel": "4H-SiC", "host": "Si", "guest": "In", "share": 0.3, "nitrogen": 0}, "what": "one cell of amorphous Si₀.₇In₀.₃O₁.₈₅", "formula": "In12O74Si28", "method": "Quenched from the melt with the learned potential PET-MAD, which also gave the vibrations, and relaxed with its cell in r²SCAN (our DFT code). The gap with vibrations is from one snapshot, so its difference from the gap at rest is noisy. A gap is at Γ. It passes over one filled level for every 20 anions, and up to as many empty ones that are spread over fewer than ten atoms. The optical permittivity is from r²SCAN in VASP.", "check_against_measurements": {"summary": "Barriers for holes were compared with 18 photoemission values from three groups, mostly of simple oxides on GaN. A change of insulator within one group's values was 0.63 eV off, against 1.03 eV for predicting no change, but among the metal oxides alone it was hardly better than predicting no change. Barriers for electrons failed the same check (1.6 eV off, no better than no change), and oxynitrides, the interface's own dipole and the other properties are unchecked.", "properties": {"barrier for holes": {"bar": "missed, with an error in a change of 0.63 eV, where 0.5 was allowed and predicting no change gives 1.03", "least_change_taken_as_resolved": "0.65 eV"}}, "failed": {"barrier for electrons": "an error in a change of 1.63 eV, against a bar of 0.50 and 1.60 for predicting no change"}}, "known_limit": "Against 12 measured cases on GaN and SiC, ten of this method's conduction edges were within about 0.8 eV, as often high as low. MgO's was about 3 eV too low, and that of an oxide of Al and Ti 1.5 eV too high. So a change in the barrier for electrons between insulators was no better than predicting none.", "caveats": ["By our own rule, a cell is partly crystallised if its cations' strongest Bragg peak is over half a perfect crystal's. Glassy ones have 0.15 to 0.4 of it, and some lie between.", "The hybrid's gaps of these glasses can miss those of real films by about 2 eV either way. Silica's is 9.9 eV against a measured 8.9 (Afanas'ev and Stesmans, 2000), and MgO's barriers on GaN are 2.3 eV for holes and 0.1 for electrons, against a measured 1.2 and 2.8 (Supardan and colleagues, 2019)."], "quench_ps": 13.8, "partly_crystallised": false, "density_g_cm3": 3.154, "optical_permittivity_zz": 2.482, "gap_ev": {"r2scan": 3.234, "hse06": 4.359, "dielectric_dependent_pbe0": 6.659, "dielectric_dependent_pbe0_with_vibrations": 6.499}, "cations": {"In": {"anions_around": 5.083, "median_bond_angstrom": 2.155}, "Si": {"anions_around": 4.0, "median_bond_angstrom": 1.62}}, "largest_force_left_ev_angstrom": 0.049, "structure_from_learned_potential": {"lattice_angstrom": [[12.101, 0.0, 0.0], [0.0, 12.101, 0.0], [0.0, 0.0, 12.101]], "sites_fractional": [["In", 0.8591, 0.6742, 0.793], ["O", 0.5407, 0.993, 0.0627], ["O", 0.9373, 0.6321, 0.1231], ["O", 0.5922, 0.4338, 0.7283], ["O", 0.2306, 0.7924, 0.4785], ["O", 0.0245, 0.9797, 0.968], ["In", 0.8212, 0.7745, 0.0547], ["In", 0.0875, 0.7822, 0.1319], ["O", 0.9174, 0.3585, 0.6504], ["Si", 0.8605, 0.0157, 0.6659], ["O", 0.0983, 0.2419, 0.5933], ["O", 0.9238, 0.9676, 0.7699], ["Si", 0.3977, 0.2377, 0.9215], ["Si", 0.4251, 0.8507, 0.6826], ["O", 0.9062, 0.124, 0.0894], ["O", 0.7927, 0.6275, 0.9622], ["O", 0.7476, 0.944, 0.025], ["Si", 0.5844, 0.7172, 0.8404], ["O", 0.3994, 0.1337, 0.8361], ["O", 0.1514, 0.0113, 0.5842], ["Si", 0.7529, 0.7464, 0.3289], ["In", 0.2229, 0.7384, 0.8668], ["O", 0.8667, 0.2996, 0.4452], ["O", 0.9419, 0.8674, 0.1369], ["In", 0.0139, 0.5372, 0.9974], ["Si", 0.2435, 0.4347, 0.9392], ["O", 0.3513, 0.4998, 0.9843], ["O", 0.8175, 0.9133, 0.5941], ["O", 0.9925, 0.5618, 0.8177], ["O", 0.5338, 0.3825, 0.1577], ["O", 0.5621, 0.1641, 0.7015], ["O", 0.9463, 0.0914, 0.589], ["O", 0.2859, 0.3102, 0.9102], ["O", 0.7605, 0.089, 0.7072], ["Si", 0.502, 0.072, 0.7773], ["Si", 0.6086, 0.3735, 0.8431], ["O", 0.2058, 0.8574, 0.2347], ["O", 0.9555, 0.4779, 0.2843], ["O", 0.9099, 0.8014, 0.8977], ["Si", 0.9433, 0.6062, 0.2559], ["Si", 0.4212, 0.6128, 0.9948], ["O", 0.9081, 0.2004, 0.8575], ["Si", 0.099, 0.0749, 0.2885], ["O", 0.5943, 0.0183, 0.8615], ["O", 0.4304, 0.8223, 0.5534], ["O", 0.8652, 0.4279, 0.016], ["Si", 0.4662, 0.0891, 0.122], ["In", 0.8034, 0.4249, 0.3348], ["O", 0.111, 0.6917, 0.9933], ["O", 0.368, 0.0153, 0.1747], ["In", 0.8229, 0.9877, 0.1832], ["Si", 0.1114, 0.553, 0.746], ["Si", 0.0814, 0.1114, 0.6298], ["Si", 0.3617, 0.7992, 0.4422], ["O", 0.0747, 0.3236, 0.7958], ["Si", 0.6242, 0.9446, 0.9706], ["O", 0.3793, 0.9001, 0.3568], ["O", 0.3474, 0.7219, 0.9797], ["Si", 0.0296, 0.0881, 0.0483], ["Si", 0.5358, 0.6353, 0.4], ["In", 0.9015, 0.1362, 0.4008], ["O", 0.5178, 0.619, 0.9], ["Si", 0.8766, 0.8012, 0.5475], ["O", 0.6966, 0.3115, 0.2806], ["O", 0.0446, 0.1874, 0.329], ["O", 0.1504, 0.6743, 0.7118], ["O", 0.5623, 0.5417, 0.3059], ["O", 0.3042, 0.8277, 0.7335], ["O", 0.5384, 0.1644, 0.2075], ["O", 0.1061, 0.0614, 0.1533], ["O", 0.7005, 0.2712, 0.8254], ["O", 0.634, 0.7269, 0.3842], ["O", 0.6862, 0.6608, 0.7695], ["O", 0.0862, 0.114, 0.7642], ["O", 0.011, 0.8155, 0.5414], ["O", 0.1052, 0.861, 0.8099], ["Si", 0.8205, 0.3501, 0.5595], ["O", 0.4867, 0.5992, 0.1121], ["O", 0.6678, 0.4499, 0.9341], ["Si", 0.6893, 0.2001, 0.7101], ["Si", 0.7553, 0.5078, 0.0136], ["O", 0.4991, 0.3201, 0.8946], ["O", 0.7699, 0.4692, 0.521], ["O", 0.5401, 0.5868, 0.5217], ["O", 0.8169, 0.6272, 0.3073], ["O", 0.7447, 0.8124, 0.2135], ["O", 0.6194, 0.812, 0.9316], ["O", 0.6807, 0.2412, 0.0702], ["O", 0.0874, 0.1848, 0.9745], ["O", 0.0171, 0.978, 0.3395], ["O", 0.8471, 0.6951, 0.623], ["O", 0.4139, 0.6902, 0.3829], ["In", 0.0895, 0.8319, 0.3854], ["Si", 0.0502, 0.3459, 0.6649], ["O", 0.456, 0.9785, 0.6969], ["O", 0.8359, 0.7999, 0.4198], ["O", 0.5125, 0.7744, 0.7457], ["O", 0.2238, 0.05, 0.3306], ["Si", 0.9922, 0.9044, 0.8639], ["O", 0.1022, 0.4673, 0.6428], ["Si", 0.0399, 0.2059, 0.8511], ["In", 0.8217, 0.2503, 0.989], ["Si", 0.2967, 0.9558, 0.2685], ["In", 0.657, 0.5521, 0.6296], ["O", 0.14, 0.4328, 0.0214], ["O", 0.4098, 0.1788, 0.0402], ["O", 0.0406, 0.6941, 0.2917], ["O", 0.7224, 0.2735, 0.6053], ["In", 0.1572, 0.8457, 0.6397], ["O", 0.6949, 0.527, 0.133], ["O", 0.7794, 0.0584, 0.3246], ["Si", 0.6153, 0.2744, 0.1814], ["Si", 0.5644, 0.5111, 0.1755], ["O", 0.2074, 0.5119, 0.8316]]}, "structure_after_r2scan": {"lattice_angstrom": [[12.211, 0.024, 0.029], [0.024, 11.864, 0.052], [0.029, 0.052, 12.169]], "sites_fractional": [["In", 0.858, 0.6742, 0.7976], ["O", 0.5394, 0.9898, 0.0638], ["O", 0.9352, 0.6338, 0.1225], ["O", 0.6119, 0.4462, 0.7285], ["O", 0.2304, 0.7896, 0.4788], ["O", 0.0282, 0.9772, 0.972], ["In", 0.822, 0.7753, 0.0577], ["In", 0.0846, 0.7893, 0.1316], ["O", 0.9174, 0.3617, 0.6466], ["Si", 0.8612, 0.012, 0.6703], ["O", 0.0961, 0.2425, 0.5925], ["O", 0.9229, 0.9685, 0.7767], ["Si", 0.4015, 0.2414, 0.9169], ["Si", 0.4236, 0.847, 0.6819], ["O", 0.9059, 0.1258, 0.0872], ["O", 0.7887, 0.6295, 0.9633], ["O", 0.745, 0.9443, 0.0216], ["Si", 0.5818, 0.716, 0.84], ["O", 0.401, 0.1363, 0.8319], ["O", 0.1504, 0.0097, 0.5841], ["Si", 0.7503, 0.7494, 0.3288], ["In", 0.2239, 0.7397, 0.8688], ["O", 0.8668, 0.295, 0.4439], ["O", 0.9387, 0.8719, 0.1394], ["In", 0.0153, 0.5373, 0.0008], ["Si", 0.2437, 0.4357, 0.9413], ["O", 0.3491, 0.5016, 0.9877], ["O", 0.8199, 0.9045, 0.6038], ["O", 0.9929, 0.5618, 0.8214], ["O", 0.5356, 0.3804, 0.1541], ["O", 0.5632, 0.1645, 0.696], ["O", 0.9464, 0.0872, 0.5919], ["O", 0.2878, 0.311, 0.9085], ["O", 0.7595, 0.0853, 0.7072], ["Si", 0.5036, 0.0733, 0.7753], ["Si", 0.6132, 0.378, 0.8403], ["O", 0.2044, 0.8578, 0.2349], ["O", 0.9519, 0.4749, 0.2816], ["O", 0.9147, 0.7985, 0.9022], ["Si", 0.9405, 0.6062, 0.2549], ["Si", 0.423, 0.6136, 0.9956], ["O", 0.9071, 0.2011, 0.8573], ["Si", 0.1006, 0.0791, 0.2889], ["O", 0.5943, 0.0258, 0.8633], ["O", 0.4279, 0.8244, 0.5523], ["O", 0.8655, 0.4281, 0.0196], ["Si", 0.4656, 0.0885, 0.1205], ["In", 0.8007, 0.4225, 0.3334], ["O", 0.1154, 0.6925, 0.9982], ["O", 0.3646, 0.0159, 0.17], ["In", 0.8162, 0.9935, 0.1794], ["Si", 0.1102, 0.5534, 0.749], ["Si", 0.0798, 0.1103, 0.6311], ["Si", 0.3605, 0.7979, 0.4424], ["O", 0.0719, 0.3259, 0.7939], ["Si", 0.622, 0.9461, 0.9696], ["O", 0.3765, 0.8995, 0.3546], ["O", 0.3527, 0.7262, 0.9746], ["Si", 0.0291, 0.0892, 0.0493], ["Si", 0.5367, 0.6337, 0.4001], ["In", 0.9048, 0.1299, 0.4015], ["O", 0.5216, 0.6136, 0.9033], ["Si", 0.8753, 0.7937, 0.5482], ["O", 0.6945, 0.309, 0.2794], ["O", 0.0435, 0.1922, 0.3281], ["O", 0.1483, 0.6764, 0.7136], ["O", 0.5613, 0.539, 0.3059], ["O", 0.303, 0.828, 0.7319], ["O", 0.5348, 0.1611, 0.2093], ["O", 0.1037, 0.0632, 0.1547], ["O", 0.6986, 0.2679, 0.8244], ["O", 0.6303, 0.7299, 0.379], ["O", 0.6886, 0.6696, 0.7713], ["O", 0.0849, 0.1131, 0.7645], ["O", 0.0086, 0.8067, 0.5414], ["O", 0.1065, 0.8628, 0.8108], ["Si", 0.8222, 0.3497, 0.5561], ["O", 0.4861, 0.6007, 0.1132], ["O", 0.671, 0.4423, 0.9403], ["Si", 0.6893, 0.199, 0.7084], ["Si", 0.755, 0.5076, 0.0164], ["O", 0.4987, 0.3277, 0.8837], ["O", 0.7732, 0.4702, 0.5128], ["O", 0.5493, 0.5858, 0.5215], ["O", 0.815, 0.6287, 0.3056], ["O", 0.7438, 0.8174, 0.214], ["O", 0.6108, 0.8144, 0.9283], ["O", 0.682, 0.2287, 0.0742], ["O", 0.0859, 0.1862, 0.9728], ["O", 0.0221, 0.9801, 0.3454], ["O", 0.8429, 0.6832, 0.6226], ["O", 0.4138, 0.6863, 0.3868], ["In", 0.09, 0.8274, 0.3867], ["Si", 0.0484, 0.348, 0.6634], ["O", 0.4611, 0.9744, 0.6997], ["O", 0.8297, 0.799, 0.4237], ["O", 0.5062, 0.7623, 0.7425], ["O", 0.2254, 0.0552, 0.3271], ["Si", 0.9949, 0.9039, 0.8671], ["O", 0.1019, 0.4709, 0.6434], ["Si", 0.0376, 0.2063, 0.8505], ["In", 0.8181, 0.2509, 0.9869], ["Si", 0.2953, 0.9569, 0.2663], ["In", 0.6731, 0.5666, 0.6244], ["O", 0.1404, 0.43, 0.0222], ["O", 0.418, 0.1821, 0.0353], ["O", 0.0368, 0.6944, 0.2903], ["O", 0.7252, 0.274, 0.6052], ["In", 0.1562, 0.8425, 0.6395], ["O", 0.6939, 0.5284, 0.1344], ["O", 0.7808, 0.0579, 0.3249], ["Si", 0.6149, 0.2698, 0.1816], ["Si", 0.5643, 0.5109, 0.1759], ["O", 0.2069, 0.5146, 0.8341]]}, "run_times": ["r²SCAN and HSE06 on the channel's crystal in our DFT code (8 atoms): 8 s on 16 vCPUs (Intel Xeon).", "melt, quench and vibrations of the glass with PET-MAD, 6 runs (114 atoms): 982 to 2,433 s each on 4 vCPUs (AMD EPYC, Intel Xeon).", "r²SCAN relaxation of the glass in our DFT code, 6 runs (114 atoms): 169 to 871 s each on 16 vCPUs (AMD EPYC).", "levels of the glass in our DFT code, once with HSE06 and twice with dielectric-dependent PBE0, 6 runs (114 atoms): 224 to 429 s each on 16 vCPUs (AMD EPYC, Intel Xeon).", "melt and quench of the insulator on the channel with PET-MAD, 10 runs (294 atoms): 911 to 2,021 s each on 16 vCPUs (AMD EPYC, Intel Xeon).", "r²SCAN relaxation of the stack in our DFT code, 10 runs (390 atoms): 237 to 1,287 s each on 16 vCPUs (AMD EPYC, Intel Xeon)."]}